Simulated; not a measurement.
{"formula": "SrSn2O3", "space_group": "Pcca", "property": "large polarons", "method": {"name": "r²SCAN+rVV10, by Fröhlich's model and Feynman's solution of it, from the band masses, the Born charges and the vibrations at Γ, with the response to a field in r²SCAN", "program": "dft", "known_error": "In our tests on six simple semiconductors and halides, the electrons' coupling lay within 20% of the value that follows from measurements in five (listed by Devreese, arXiv:cond-mat/0004497) and was half of it in CuCl (whose measured phonon we took from memory), and holes, edges of d or f bands and compounds of Pb, Bi or Po weren't tested."}, "notes": ["Spin–orbit coupling is left out. Where an edge is made of the levels of Sn, other than s levels, it can change that carrier's mass severalfold, and the other values change with the mass.", "Masses are in electron masses, at the polar phonons' energy from each band edge, and α is the Fröhlich coupling. The model leaves out short-range forces, which can trap a carrier whatever its α.", "Here k is in the reciprocal vectors of the cell that is given.", "The remaining notes are on the crystal's structure and ground state.", "The gap in r²SCAN+rVV10 is typically 20 to 30% too narrow, by our tests."], "caution": "Some of these results are doubtful; see the notes after them.", "values": {"electron_frohlich_coupling": null, "electron_polaron_binding_meV": null, "electron_polaron_mass_m_e": null, "hole_frohlich_coupling": null, "hole_polaron_binding_meV": null, "hole_polaron_mass_m_e": null, "mean_longitudinal_polar_phonon_meV": null}, "structure": {"cell": {"a": 5.686, "b": 9.64, "c": 9.831}, "sites": [["Sr", "4d", 0.25, 0, 0.1241], ["Sn", "8f", 0.1326, 0.2878, 0.4097], ["O", "4c", 0, 0.164, 0.25], ["O", "8f", 0.0722, 0.1637, 0.9511]], "relaxed_in": "r²SCAN+rVV10", "starting_structure": "a calculated one from the Open Quantum Materials Database"}, "ground_state": {"method": "r²SCAN+rVV10", "program": "dft", "energy_above_hull_meV_per_atom": 139, "magnetic_order": "none"}, "notes_on_the_results": {"notes": ["A polar vibration is so soft that the coupling depends on small errors in the forces. The lowest polar one lies at 11 cm⁻¹, and its kinetic energy is 58% Sn, 29% Sr and 13% O. Adding (2.5 meV)² to the square of each vibration's energy changes the coupling by more than our limit of 8%.", "ε∞ is 3.92 and ε₀ is too large to be sure of, and 1/ε∞ − 1/ε₀, as a mean over directions, is 0.135. The longitudinal polar modes that screen most lie between 12 and 69 meV. One mean stands for them only roughly. Of all this, only ε∞ counts as a value.", "Electrons, at a point near k = (0.4, 0, 0): the conductivity mass is 0.93, and α uses ⟨√m⟩² = 0.99. Summed over the polar modes, α is 3.03, and with a mean phonon of 36 meV the length √(ħ/2mω) is 10.3 Å. The polaron is bound by 114 meV, and its mass is 2.0. With the band's anisotropy, the coupling is taken to add to the polaron's mass as α = 3.42 would in a round band. By direction and band, the masses run from about 0.67 to 2.2 or more, so one mass stands for them only roughly. None of these numbers for the electrons counts as a value, since they rest on that soft vibration.", "Holes, at Γ: the conductivity mass is 1.7, and α uses ⟨√m⟩² = 1.8. Summed over the polar modes, α is 4.23, and with a mean phonon of 36 meV the length √(ħ/2mω) is 7.6 Å. The polaron is bound by 161 meV, and its mass is 5.8. With the band's anisotropy, the coupling is taken to add to the polaron's mass as α = 4.76 would in a round band. By direction and band, the masses run from about 1.0 to 4.5 or more, so one mass stands for them only roughly. Another valley at a point near k = (0.31, 0.5, 0.02), 0.06 eV further from the gap, is left out. None of these numbers for the holes counts as a value, since they rest on that soft vibration.", "The lowest vibration at Γ, at 11 cm⁻¹, is too near zero to tell whether the crystal would distort."]}, "run_times": {"this_property": ["r²SCAN+rVV10 finite-difference Γ-point phonons with their ground state (24 atoms, 45 k-points): 4.2 min on 16 vCPUs (AMD EPYC).", "r²SCAN DFPT permittivity and Born charges with their ground state (24 atoms, 45 k-points, further k-points of its own for the field's response): 31 s on 16 vCPUs (AMD EPYC).", "r²SCAN+rVV10 single point with band energies, 5 runs (24 atoms, 16 k-points): from 9 s (bands at 10 k-points) to 23 s (bands at 98 k-points) on 16 vCPUs (AMD EPYC), summing to 78 s.", "Together these used 97 vCPU-minutes."]}}